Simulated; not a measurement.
{"formula": "WMo3Te2Se6", "space_group": "P-6m2", "property": "Bader charges", "method": {"name": "r²SCAN+rVV10, with Bader's analysis of the density", "program": "our DFT code", "known_error": "In our tests on over 100 crystals, our DFT code's and VASP's mean charges of an element differed by 0.01 e in the median, and by about 0.3 e at most, in perchlorates, where our DFT code's match a calculation with all the electrons."}, "notes": ["Sites are numbered by element in the order of the structure's list, and are given only where an element's atoms differ by 0.05 e or more.", "A Bader charge is not an oxidation state: in a salt it's usually smaller, and in an alloy it also counts how the atoms share the space.", "Our own script averages the atoms' charges, and gives any maximum of the density on a bond between two like atoms of a non-metal or metalloid to those atoms.", "The values leave out spin–orbit coupling.", "The remaining notes are on the crystal's structure and ground state.", "Without spin–orbit coupling, a narrow gap in r²SCAN+rVV10 of a compound of Sb, Te, Hg or Tl can be too wide as well as too narrow."], "caution": "The crystal's structure or ground state is in some doubt; see the notes after the results.", "structure": {"cell": {"a": 3.358, "c": 26.789}, "sites": [["W", "1a", 0, 0, 0], ["Mo", "1b", 0, 0, 0.5], ["Mo", "2h", "1/3", "2/3", 0.2431], ["Te", "2h", "1/3", "2/3", 0.4303], ["Se", "2g", 0, 0, 0.1819], ["Se", "2g", 0, 0, 0.3043], ["Se", "2h", "1/3", "2/3", 0.0614]], "relaxed_in": "r²SCAN+rVV10", "starting_structure": "a calculated one from the Alexandria database"}, "values": {"mean_charges_e": {"W": 1.19, "Mo": 0.92, "Te": -0.29, "Se": -0.56}, "charges_of_unlike_sites_e": {"Mo1": 0.61, "Mo2": 1.08, "Se1": -0.54, "Se2": -0.55, "Se3": -0.59}, "mean_basin_volumes_Å3": {"W": 14.6, "Mo": 14.5, "Te": 27.9, "Se": 24.6}}, "ground_state": {"method": "r²SCAN+rVV10", "program": "our DFT code", "energy_above_hull_meV_per_atom": 24, "magnetic_order": "none"}, "notes_on_the_results": {"notes": ["The remaining notes are on the crystal's structure and ground state.", "The crystal's relaxation began in space group P3m1 with 12 atoms in the primitive cell, and ended within 0.03 Å of the higher symmetry of space group P-6m2.", "Learned potentials relaxed some other structures of this formula and put them higher, and DFT didn't calculate them, so one may still be lower."]}, "run_times": {"this_property": ["Our DFT code, r²SCAN+rVV10 single point with Bader charges (12 atoms, 242 k-points): 59 s on 4 vCPUs (AMD EPYC)."]}}